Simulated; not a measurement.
{"formula": "C6H14ClNO", "space_group": "P2_1", "property": "relaxed structure and formation energy", "method": {"name": "r²SCAN+rVV10", "program": "dft", "known_error": "On molecular and organic crystals with hydrogen in our tests, none with a Hubbard U, it put 14 formation energies 0.1 eV per atom below their measured enthalpies, and made volumes 5% too small, on average. Its competing phases and elements may have used any of our builds. Put on one zero, their energies agreed within 0.13 meV per atom in nine of ten, but about one magnetic run in fifty ended in another state."}, "notes": ["The hull is built from a list of measured and predicted phases of these elements, in the same method. Most of those were relaxed by a learned potential and then loosely by DFT, which in a few left the potential's cell as it was.", "The formation energy leaves out zero-point energy, which matters with so much hydrogen, and in our tests those of compounds rich in N–H bonds lay 0.06 to 0.19 eV per atom below their measured enthalpies.", "The cohesive energy is relative to free atoms, and not to free molecules.", "An organic compound can lie far above the hull and still keep, since its bonds change only over high barriers.", "The groups are judged by their atoms' distances, and leave out bonds to metals.", "A label such as C1 counts that element's sites, in the structure's order.", "The formation energy is relative to graphite, H₂ molecules, O₂ molecules, N₂ molecules and Cl₂ molecules.", "In a crystal of molecules, the gap in r²SCAN+rVV10 was typically 35 to 45% narrower than by G₀W₀ in our tests."], "structure": {"cell": {"a": 6.5, "b": 7.117, "c": 8.582, "beta": 101.77}, "sites": [["C", "2a", -0.0113, -0.0038, 0.2979], ["C", "2a", 0.1464, 0.4373, 0.5854], ["C", "2a", 0.3284, 0.5456, 0.9138], ["C", "2a", 0.3576, 0.5386, 0.625], ["C", "2a", 0.4247, 0.5047, 0.3646], ["C", "2a", 0.4661, 0.5, 0.7962], ["H", "2a", 0.0289, 0.4832, 0.9497], ["H", "2a", 0.0165, 0.1479, 0.3016], ["H", "2a", 0.0621, 0.4706, 0.4648], ["H", "2a", 0.1398, 0.3033, 0.874], ["H", "2a", 0.1726, 0.285, 0.5928], ["H", "2a", 0.14, 0.9247, 0.3211], ["H", "2a", 0.2955, 0.696, 0.9168], ["H", "2a", 0.3115, 0.3951, 0.3152], ["H", "2a", 0.3287, 0.6906, 0.6073], ["H", "2a", 0.4015, 0.4987, 0.0332], ["H", "2a", 0.3475, 0.6414, 0.3401], ["H", "2a", 0.3892, 0.0817, 0.1722], ["H", "2a", 0.5106, 0.3514, 0.8061], ["H", "2a", 0.4398, 0.9985, 0.6922], ["O", "2a", 0.5012, 0.48, 0.5302], ["N", "2a", 0.1214, 0.4495, 0.8674], ["Cl", "2a", 0.12, 0.0166, 0.8602]], "relaxed_in": "r²SCAN+rVV10", "before_relaxation": {"source": "a measured one from the Crystallography Open Database", "space_group": "P2_1", "cell": {"a": 6.678, "b": 7.404, "c": 8.665, "beta": 101.67}, "sites": [["C", "2a", 0.0076, 0, 0.2982], ["C", "2a", 0.1227, 0.4425, 0.5855], ["C", "2a", 0.2989, 0.5416, 0.9094], ["C", "2a", 0.3323, 0.5297, 0.6257], ["C", "2a", 0.4151, 0.5101, 0.371], ["C", "2a", 0.4332, 0.4917, 0.7947], ["H", "2a", 0.0183, 0.4818, 0.932], ["H", "2a", 0.0299, 0.1294, 0.3049], ["H", "2a", 0.0554, 0.4774, 0.4798], ["H", "2a", 0.1157, 0.3302, 0.8696], ["H", "2a", 0.1375, 0.3122, 0.5879], ["H", "2a", 0.1396, 0.9405, 0.3237], ["H", "2a", 0.2797, 0.6715, 0.9092], ["H", "2a", 0.3004, 0.4382, 0.3216], ["H", "2a", 0.3168, 0.6606, 0.6113], ["H", "2a", 0.3645, 0.5052, 0.015], ["H", "2a", 0.3795, 0.6357, 0.36], ["H", "2a", 0.44, 0.0593, 0.1792], ["H", "2a", 0.4666, 0.3643, 0.8059], ["H", "2a", 0.4711, 0.9867, 0.6783], ["O", "2a", 0.4691, 0.4655, 0.5329], ["N", "2a", 0.0975, 0.4506, 0.8638], ["Cl", "2a", 0.1393, 0.0307, 0.8692]]}}, "values": {"formation_energy_eV_per_atom": -0.311, "energy_above_hull_meV_per_atom": 124, "cohesive_energy_eV_per_atom": 4.13, "band_gap_eV": 5.64, "gap_is_direct": false, "least_direct_gap_eV": 5.66, "density_g_per_cm3": 1.3, "volume_Å3_per_atom": 8.45, "magnetic_order": "none", "covalent_groups_of_non_metals_per_formula_unit": {"C6H14NO": 1}, "dimensions_of_bonding": 0, "is_polar": true, "nearest_neighbours_Å": {"H–N": 1.04, "C–H": 1.09, "C–O": 1.42, "H–Cl": 2.05}, "neighbours": {"C1 and C3": "2 H at 1.09 Å (109° apart), 1 N at 1.49 Å and 1 C at 1.51 to 1.52 Å (N–C–C 110°)", "C2 and C6": "2 H at 1.09 to 1.10 Å (107 to 108° apart) and 2 C at 1.51 to 1.53 Å (C–C–C 110 to 113°)", "C4": "1 H at 1.10 Å, 1 O at 1.42 Å and 2 C at 1.52 and 1.53 Å", "C5": "3 H (1 at 1.09 and 2 at 1.10 Å) and 1 O at 1.42 Å", "H1 and H4": "1 N at 1.04 to 1.05 Å, facing 1 Cl at 2.05 to 2.07 Å (N–H···Cl 169 to 170°)", "H2, H3, H5, H6, H7, H8, H9, H10, H11, H12, H13 and H14": "1 C at 1.09 to 1.10 Å", "O": "2 C at 1.42 Å (114° apart)", "N": "2 H at 1.04 and 1.05 Å (106° apart) and 2 C at 1.49 Å (C–N–C 113°)", "Cl": "2 H at 2.05 and 2.07 Å (96° apart)"}, "lowest_mixture_of_other_formulas": [{"formula": "CH4", "space_group": "I-43m", "share_of_atoms": 0.435, "formation_energy_eV_per_atom": -0.258, "structure_is_from": "the Materials Project"}, {"formula": "NH4Cl", "space_group": "P-43m", "share_of_atoms": 0.261, "formation_energy_eV_per_atom": -0.706, "structure_is_from": "the Materials Project"}, {"formula": "C", "share_of_atoms": 0.174}, {"formula": "H2O", "space_group": "R-3", "share_of_atoms": 0.13, "formation_energy_eV_per_atom": -1.067, "structure_is_from": "the Materials Project"}], "energy_above_that_mixture_meV_per_atom": 124}, "measured": ["Measured at an unlisted temperature: a = 6.678 Å, b = 7.404 Å, c = 8.665 Å and β = 101.67° (Yao et al., Acta Crystallographica E, 2007; COD 2212356). The relaxed volume is 7.4% smaller. In the measured cell, the relaxed fractional coordinates put every atom but H within 0.25 Å of its measured place, and every H within 0.37 Å. A measured place of H is often rough, above all where it was found with X-rays, which hardly see H and put it too near the atom that it is bonded to.", "Measured: volume 9.12 Å³/atom (293 K, diffraction)."], "notes_on_the_results": {"notes": ["DFT reaches this structure both by itself and after a learned potential has taken the relaxation's first steps. No distortion of lower symmetry was looked for, except any that an order of spins or orbitals brings, so the crystal may be unstable against one.", "Its volume ends 7% smaller than in the measured structure from which it began. The calculation leaves out thermal and zero-point expansion.", "The strongest bonds, judged by their lengths, form separate C₆H₁₄ON groups and single Cl atoms, and the shortest contact between those is H–Cl at 2.05 Å. Between atoms other than H it is N–Cl at 3.08 Å.", "Learned potentials relaxed some other structures of this formula and put them higher, and DFT didn't calculate them, so one may still be lower. The nearest is in space group P2_12_12_1, and is estimated to lie about 35 meV per atom higher.", "The relaxed crystal is itself among the listed phases, and the Materials Project or the COD lists a sample in its space group.", "No moments survive from a start with parallel spins.", "The band gap is indirect, from the zone-boundary point k = (0.5, 0, −0.5) to Γ. The least direct gap lies at Γ. Here k is in the reciprocal axes of the conventional cell."]}, "run_times": {"relaxation_and_ground_state": ["The learned potential PET-MAD, first guess at the structure, which DFT may not use (46 atoms): 34 s on 4 vCPUs (AMD EPYC).", "r²SCAN+rVV10 single point, 2 runs (46 atoms, 24 k-points, spin-polarised): 14 to 19 s each on 16 vCPUs (Intel Xeon).", "r²SCAN+rVV10 relaxation, 4 runs (46 atoms): from 14 s (18 k-points, 3 steps) to 26 s (24 k-points, 11 steps) on 16 vCPUs (Intel Xeon), summing to 83 s.", "r²SCAN+rVV10 single point with band energies, 2 runs (46 atoms, 24 k-points): 12 s (bands at 36 k-points) and 23 s (bands at 85 k-points) on 16 vCPUs (Intel Xeon).", "Together these used 43 vCPU-minutes."]}}